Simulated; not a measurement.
{"formula": "Ti5H6", "space_group": "Immm", "property": "orbital make-up of the electronic states", "method": {"name": "r²SCAN, with Löwdin's projections of the states", "program": "our DFT code", "known_error": "In our tests on 61 crystals, our DFT code and VASP agreed within 0.05 eV on a centre and 1 point on a share nine times in ten, but another choice of orbitals often changes a share by 10 to 60% of itself, and typically moves a centre by 0.1 eV, or by 0.3 for an early metal's d and 0.7 for a metal's p."}, "notes": ["Our DFT code projects the states on free atoms' orbitals, made orthogonal by Löwdin's method, and our own script averages over energy, so counts and shares are approximate.", "A shell's centre is the mean energy of the middle 80% of its filled states, over all its element's atoms, and its marks are the means around their 10% and 90% points. Its count includes its share of the bonds, so a formally empty shell has one too.", "Energies are from the Fermi level, and states are counted down to −12 eV, or −17 for Ti 3d. A shell may have gaps between its marks, so its centre is a mean and needn't be a level. Weight in a distant band can pull a mark far out, and the centre too.", "Densities of states are of both spins, and are converged to about 5%, except beside narrow peaks and in dips. Those at the Fermi level are averaged over about 0.1 eV, so beside a steep edge they take in its tail.", "The rest of the states lies in shells that aren't named, such as most elements' outer s, or in no orbital, as between the atoms. Most metals' empty p shells aren't projected on, so their neighbours' counts and shares take in part of that weight."], "caution": "The crystal's structure or ground state is in some doubt; see the notes after the results.", "structure": {"cell": {"a": 2.967, "b": 4.498, "c": 15.102}, "sites": [["Ti", "2a", 0, 0, 0], ["Ti", "4i", 0, 0, 0.1954], ["Ti", "4i", 0, 0, 0.4015], ["H", "4h", 0, 0.2497, 0.5], ["H", "8l", 0, 0.2444, 0.3017]], "relaxed_in": "r²SCAN", "starting_structure": "a calculated one from the Alexandria database"}, "values": {"filled_shells": {"Ti 3d": {"electrons_per_atom": 3.0, "centre_eV": -1.88, "lower_mark_eV": -6.2, "upper_mark_eV": -0.3}, "H 1s": {"electrons_per_atom": 1.2, "centre_eV": -6.33, "lower_mark_eV": -8.3, "upper_mark_eV": -4.7}}, "states_at_the_fermi_level_per_eV_per_atom": 0.42, "mean_states_per_eV_per_atom_in_ranges_from_the_fermi_level": {"−1.5 to 0 eV": 0.53, "−0.3 to 0 eV": 0.42, "0 to 0.3 eV": 0.44, "0 to 1.5 eV": 0.63}, "shares_at_the_fermi_level_percent": {"Ti 3d": 94, "H 1s": 1, "the rest": 5}, "states_at_the_fermi_level_per_eV_per_atom_of_its_element": {"Ti 3d": 0.86, "H 1s": 0.005}}, "ground_state": {"method": "r²SCAN", "program": "our DFT code", "energy_above_hull_meV_per_atom": 11, "magnetic_order": "ferromagnetic", "kind_of_order_is_decided_in_this_method": false}, "notes_on_the_results": {"notes": ["Within 1.5 eV of the Fermi level the density of states, per eV and atom and averaged over about 0.1 eV, is highest (0.86) at the upper end of that range. Within 1.5 eV of the Fermi level it is lowest (0.39) at −0.05 eV.", "The remaining notes are on the crystal's structure and ground state.", "The crystal's relaxation began in space group C2/m with 11 atoms in the primitive cell, and ended within 0.03 Å of the higher symmetry of space group Immm.", "The magnetic order is undecided, since the lowest states are too close to rank with confidence. DFT often gives a metal weak moments that the real one lacks, so this one's may not be real."]}, "run_times": {"this_property": ["Our DFT code, r²SCAN single point with density of states (11 atoms, 768 k-points, 4,950-point k-mesh for the density of states, spin-polarised): 54 s on 16 vCPUs (AMD EPYC)."]}}